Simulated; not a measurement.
{"pair": "Nb–Re", "atomic_numbers": [41, 75], "series": ["Short-range repulsion between Nb and another atom", "Short-range repulsion between Re and another atom"], "about": "The energy of two neutral atoms as they're pushed together, over that of the separate atoms in the same method. It sets how an ion scatters and slows in plasma etching, sputtering and implantation. Each value is that of the lowest electronic state found with the nuclei at rest. A real collision can be too fast to stay in that state, and can eject electrons, and in a solid the neighbours change the last few eV.", "method": "All-electron calculations in PySCF, spin-unrestricted, with scalar relativity (spin-free X2C), Gaussian nuclei, density fitting and no spin–orbit coupling. The basis is Dyall's uncontracted all-electron triple-zeta one, to which we added even-tempered diffuse functions, and d and f functions in its gaps. It has no counterpoise correction. Of the functionals, r²SCAN is the main one, and only ωB97M-V has a term for dispersion.", "search": "At each distance r²SCAN searched the spins and the numbers of filled σ, π, δ and φ orbitals, in the like double-zeta basis, with real orbitals and the symmetry C2v. It moved one electron at a time, tried the neighbouring distances' configurations and orbitals, and tried opposite spins on the two atoms. The other methods ranked up to twelve of its configurations within 2 eV of its lowest, in that basis. Its own lowest few and each of theirs were then run in the triple-zeta basis, where each method gives its lowest. They all start from r²SCAN's orbitals, so they can miss a state that it puts higher or lacks, as where Hartree–Fock would part the two spins further, or slide into another of the same symmetry. No solution's stability was tested, so one may be a saddle point, and too high. For each free atom, up to eight within 2 eV were run in every method. A d-block atom was also run from every high-spin filling of its s and d orbitals, and of their hybrids. Under about 100 eV, Hartree–Fock then made a like search of its own for the pair, and gives the lower of its two results. MP2 and CCSD(T) weren't run on that search's states.", "correlated_methods": "CCSD(T) is unrestricted MP2 in the triple-zeta basis, plus the difference between CCSD(T) and MP2 in the double-zeta one, without its highest empty orbitals. For the pair it's the lowest over the configurations that are lowest in r²SCAN, ωB97M-V or MP2. A run with an amplitude over 0.6 has broken down, and isn't counted, for the pair or for an atom. CCSD(T) also needs the same Hartree–Fock determinant in both bases. So under 100 eV it isn't given where a jump in the difference between their MP2 correlation energies suggests otherwise, as at about 0.2% of points. MP2 and CCSD(T) correlate the outer 42 of the 116 electrons, and are given only at distances where a gap still lies between those and the rest. In MP2 tests of four heavy pairs that freeze shallow shells, that raised the repulsion by up to 4% at 20 to 110 eV, and by up to 16% at a few eV.", "formulas": "ZBL, Kr–C and Molière aren't calculations of this pair. They're the general screened Coulomb formulas that simulators of sputtering and implantation use, with the last two on Firsov's screening length, as in SDTrimSP's manual (Mutzke et al., report IPP 2019-02).", "numerical_checks": "A sample of 89 pairs was searched again, about twice as widely. Atoms with open d shells are the hardest to search, and there is one such atom in 39 of those pairs, and two in 14. Of the sample's 1845 distances, the second search was over 0.05 eV lower at 5 (at worst by 0.08 eV, for Mg–La at 2.2 Å, or 4% of its energy of 2.11 eV), and the first at 4 (at worst by 0.12 eV, for Br–Zr at 2 Å, or 7.1% of its energy of -1.67 eV). At 24 test geometries of 12 pairs, a much finer grid, exact integrals on the same density, and dropping fewer nearly dependent functions each moved r²SCAN's repulsion by at most 0.004 eV, and at most 0.7%.", "lab_check": "This sort of pair hasn't been checked against measurements, which we have only for pairs of noble gases. Pairs of noble gases missed our check against 26 curves of 14 pairs, which were fitted to the scattering of fast beams between 1954 and 1974, and mostly come from one review (Leonas, Sov. Phys. Usp. 15, 266 (1973)). At the middles of those curves, from 0.4 to 78 eV, r²SCAN's closest approach is off by a mean 5.4% (the mark was 5%, the signed mean is +3.7% and the worst 13%), CCSD(T)'s by 5.4% and the ZBL formula's by 9.7%. In its changes between pairs, of a mean 0.61 Å, r²SCAN is off by 21% (the mark was a third), with the right sign in 219 of the 222 over 0.1 Å.", "doubts": ["All the methods lack spin–orbit coupling, which is strong in Re. In rough tests of six pairs with W, Pt, Pb or Bi (smeared r²SCAN without spin, in the double-zeta basis), it raised the repulsion by 8 to 48% at 2 to 5 eV, and moved it by up to 5% near 35 eV, and by at most 0.6% over 200 eV. So the last few eV are probably too low, and the free atom's spin needn't be the real one's.", "Some of these results are doubtful; see the notes after them."], "free_atoms_in_r²SCAN": {"Nb": {"spin": 5, "highest_filled_level_eV": -3.62}, "Re": {"spin": 5, "highest_filled_level_eV": -4.91}}, "energies_eV": [{"distance_Å": 0.35, "r²SCAN": 10311.2, "LDA": 10287.8, "PBE0": 10305.5, "ωB97M-V": 10310.4, "Hartree–Fock": 10322.8, "ZBL": 11268.0, "Kr–C": 10106.1, "Molière": 11579.4}, {"distance_Å": 0.4, "r²SCAN": 7074.5, "LDA": 7054.6, "PBE0": 7070.1, "ωB97M-V": 7074.3, "Hartree–Fock": 7084.8, "MP2": 7079.0, "CCSD(T)": 7081.3, "ZBL": 7742.1, "Kr–C": 6875.1, "Molière": 8240.9}, {"distance_Å": 0.45, "r²SCAN": 4953.4, "LDA": 4936.8, "PBE0": 4949.8, "ωB97M-V": 4952.8, "Hartree–Fock": 4961.8, "MP2": 4955.9, "CCSD(T)": 4958.0, "ZBL": 5470.7, "Kr–C": 4804.7, "Molière": 5987.6}, {"distance_Å": 0.5, "r²SCAN": 3489.9, "LDA": 3476.8, "PBE0": 3486.9, "ωB97M-V": 3489.3, "Hartree–Fock": 3495.1, "MP2": 3488.6, "CCSD(T)": 3490.7, "ZBL": 3954.4, "Kr–C": 3433.4, "Molière": 4417.2}, {"distance_Å": 0.6, "r²SCAN": 1848.8, "LDA": 1839.3, "PBE0": 1847.2, "ωB97M-V": 1848.6, "Hartree–Fock": 1853.7, "MP2": 1845.7, "CCSD(T)": 1848.1, "ZBL": 2177.8, "Kr–C": 1848.4, "Molière": 2483.1}, {"distance_Å": 0.7, "r²SCAN": 1056.3, "LDA": 1048.9, "PBE0": 1055.4, "ωB97M-V": 1056.5, "Hartree–Fock": 1062.2, "MP2": 1053.6, "CCSD(T)": 1056.1, "ZBL": 1264.3, "Kr–C": 1049.4, "Molière": 1438.9}, {"distance_Å": 0.8, "r²SCAN": 621.8, "LDA": 615.5, "PBE0": 621.2, "ωB97M-V": 622.0, "Hartree–Fock": 628.2, "MP2": 619.0, "CCSD(T)": 621.7, "ZBL": 763.5, "Kr–C": 618.9, "Molière": 851.7}, {"distance_Å": 0.9, "r²SCAN": 367.5, "LDA": 362.1, "PBE0": 367.0, "ωB97M-V": 367.6, "Hartree–Fock": 373.9, "MP2": 364.7, "CCSD(T)": 367.3, "ZBL": 475.8, "Kr–C": 375.1, "Molière": 512.2}, {"distance_Å": 1.0, "r²SCAN": 218.0, "LDA": 213.5, "PBE0": 217.7, "ωB97M-V": 218.1, "Hartree–Fock": 224.2, "MP2": 215.3, "CCSD(T)": 217.8, "ZBL": 304.4, "Kr–C": 231.9, "Molière": 311.9}, {"distance_Å": 1.1, "r²SCAN": 129.3, "LDA": 125.4, "PBE0": 129.2, "ωB97M-V": 129.6, "Hartree–Fock": 135.6, "MP2": 126.8, "CCSD(T)": 129.3, "ZBL": 199.3, "Kr–C": 145.6, "Molière": 191.9}, {"distance_Å": 1.2, "r²SCAN": 75.78, "LDA": 72.11, "PBE0": 75.67, "ωB97M-V": 76.15, "Hartree–Fock": 82.13, "MP2": 73.21, "CCSD(T)": 75.74, "ZBL": 133.2, "Kr–C": 92.43, "Molière": 119.0}, {"distance_Å": 1.3, "r²SCAN": 42.86, "LDA": 39.35, "PBE0": 42.84, "ωB97M-V": 43.36, "Hartree–Fock": 49.48, "MP2": 40.08, "CCSD(T)": 42.75, "ZBL": 90.73, "Kr–C": 59.21, "Molière": 74.35}, {"distance_Å": 1.4, "r²SCAN": 22.6, "LDA": 19.16, "PBE0": 22.66, "ωB97M-V": 23.24, "Hartree–Fock": 29.59, "MP2": 19.48, "CCSD(T)": 22.39, "ZBL": 62.86, "Kr–C": 38.21, "Molière": 46.72}, {"distance_Å": 1.5, "r²SCAN": 10.29, "LDA": 6.9, "PBE0": 10.46, "ωB97M-V": 11.09, "Hartree–Fock": 17.74, "MP2": 6.864, "CCSD(T)": 9.983, "ZBL": 44.24, "Kr–C": 24.8, "Molière": 29.5}, {"distance_Å": 1.6, "r²SCAN": 3.016, "LDA": -0.332, "PBE0": 3.31, "ωB97M-V": 4.009, "Hartree–Fock": 10.9, "MP2": -2.622, "CCSD(T)": 2.413, "ZBL": 31.56, "Kr–C": 16.17, "Molière": 18.72}, {"distance_Å": 1.8, "r²SCAN": -3.159, "LDA": -6.462, "PBE0": -2.638, "ωB97M-V": -1.763, "Hartree–Fock": 4.436, "MP2": -10.33, "CCSD(T)": -3.921, "ZBL": 16.66, "Kr–C": 6.965, "Molière": 7.618}, {"distance_Å": 2.0, "r²SCAN": -4.32, "LDA": -7.391, "PBE0": -3.779, "ωB97M-V": -2.84, "Hartree–Fock": 1.866, "MP2": -6.505, "CCSD(T)": -4.416, "ZBL": 9.137, "Kr–C": 3.039, "Molière": 3.139}], "closest_approach": {"about": "The turning point of a head-on collision with that energy in the centre-of-mass frame, by interpolating each method's energies.", "values": [{"energy_eV": 1, "distance_Å": {"r²SCAN": 1.642, "LDA": 1.576, "PBE0": 1.651, "ωB97M-V": 1.67, "MP2": 1.555, "CCSD(T)": 1.627, "ZBL": 2.815, "Kr–C": 2.272, "Molière": 2.261}, "formulas'_errors_in_%_of_r²SCAN's_distance": {"ZBL": 71.4, "Kr–C": 38.3, "Molière": 37.7}, "of_the_methods_but_Hartree–Fock": {"spread_in_%_of_r²SCAN's_distance": 7.0, "against_ZBL": "all stop the atoms closer together"}}, {"energy_eV": 3, "distance_Å": {"r²SCAN": 1.6, "LDA": 1.546, "PBE0": 1.606, "ωB97M-V": 1.621, "Hartree–Fock": 1.89, "MP2": 1.535, "CCSD(T)": 1.589, "ZBL": 2.398, "Kr–C": 2.003, "Molière": 2.01}, "formulas'_errors_in_%_of_r²SCAN's_distance": {"ZBL": 49.8, "Kr–C": 25.2, "Molière": 25.6}, "of_the_methods_but_Hartree–Fock": {"spread_in_%_of_r²SCAN's_distance": 5.4, "against_ZBL": "all stop the atoms closer together"}}, {"energy_eV": 10, "distance_Å": {"r²SCAN": 1.503, "LDA": 1.469, "PBE0": 1.505, "ωB97M-V": 1.512, "Hartree–Fock": 1.618, "MP2": 1.472, "CCSD(T)": 1.5, "ZBL": 1.969, "Kr–C": 1.714, "Molière": 1.739}, "formulas'_errors_in_%_of_r²SCAN's_distance": {"ZBL": 31.0, "Kr–C": 14.0, "Molière": 15.7}, "of_the_methods_but_Hartree–Fock": {"spread_in_%_of_r²SCAN's_distance": 2.9, "against_ZBL": "all stop the atoms closer together"}}, {"energy_eV": 30, "distance_Å": {"r²SCAN": 1.358, "LDA": 1.34, "PBE0": 1.358, "ωB97M-V": 1.361, "Hartree–Fock": 1.397, "MP2": 1.343, "CCSD(T)": 1.357, "ZBL": 1.615, "Kr–C": 1.456, "Molière": 1.496}, "formulas'_errors_in_%_of_r²SCAN's_distance": {"ZBL": 19.0, "Kr–C": 7.2, "Molière": 10.2}, "of_the_methods_but_Hartree–Fock": {"spread_in_%_of_r²SCAN's_distance": 1.5, "against_ZBL": "all stop the atoms closer together"}}, {"energy_eV": 100, "distance_Å": {"r²SCAN": 1.149, "LDA": 1.142, "PBE0": 1.148, "ωB97M-V": 1.149, "Hartree–Fock": 1.161, "MP2": 1.144, "CCSD(T)": 1.149, "ZBL": 1.274, "Kr–C": 1.183, "Molière": 1.237}, "formulas'_errors_in_%_of_r²SCAN's_distance": {"ZBL": 10.9, "Kr–C": 2.9, "Molière": 7.7}, "of_the_methods_but_Hartree–Fock": {"spread_in_%_of_r²SCAN's_distance": 0.7, "against_ZBL": "all stop the atoms closer together"}}, {"energy_eV": 300, "distance_Å": {"r²SCAN": 0.939, "LDA": 0.936, "PBE0": 0.939, "ωB97M-V": 0.939, "Hartree–Fock": 0.943, "MP2": 0.937, "CCSD(T)": 0.939, "ZBL": 1.003, "Kr–C": 0.946, "Molière": 1.008}, "formulas'_errors_in_%_of_r²SCAN's_distance": {"ZBL": 6.9, "Kr–C": 0.8, "Molière": 7.4}, "of_the_methods_but_Hartree–Fock": {"spread_in_%_of_r²SCAN's_distance": 0.3, "against_ZBL": "all stop the atoms closer together"}}, {"energy_eV": 1000, "distance_Å": {"r²SCAN": 0.71, "LDA": 0.709, "PBE0": 0.71, "ωB97M-V": 0.71, "Hartree–Fock": 0.711, "MP2": 0.71, "CCSD(T)": 0.71, "ZBL": 0.746, "Kr–C": 0.709, "Molière": 0.769}, "formulas'_errors_in_%_of_r²SCAN's_distance": {"ZBL": 5.0, "Kr–C": -0.2, "Molière": 8.3}, "of_the_methods_but_Hartree–Fock": {"spread_in_%_of_r²SCAN's_distance": 0.2, "against_ZBL": "all stop the atoms closer together"}}, {"energy_eV": 3000, "distance_Å": {"r²SCAN": 0.523, "LDA": 0.522, "PBE0": 0.522, "ωB97M-V": 0.523, "Hartree–Fock": 0.523, "MP2": 0.523, "CCSD(T)": 0.523, "ZBL": 0.545, "Kr–C": 0.521, "Molière": 0.566}, "formulas'_errors_in_%_of_r²SCAN's_distance": {"ZBL": 4.3, "Kr–C": -0.3, "Molière": 8.4}, "of_the_methods_but_Hartree–Fock": {"spread_in_%_of_r²SCAN's_distance": 0.1, "against_ZBL": "all stop the atoms closer together"}}]}, "momentum_transfer_cross_section": {"about": "The classical scattering integral of 1 − cos θ over the impact area, at that energy in the centre-of-mass frame, by our own quadrature. A calculated curve counts only where it's positive, so the pair's attraction is left out. The nuclear stopping is the energy that the moving atom loses to one at rest, integrated over the impact area, and so is that area times half its loss in a head-on collision. It's for the elements' mean masses, and leaves out electronic stopping.", "values": [{"energy_eV": 100, "area_Å²": {"r²SCAN": 4.66, "LDA": 4.6, "PBE0": 4.65, "ωB97M-V": 4.66, "MP2": 4.62, "CCSD(T)": 4.66, "ZBL": 5.87, "Kr–C": 4.98, "Molière": 5.38}, "formulas'_errors_in_%_of_r²SCAN's_area": {"ZBL": 25.9, "Kr–C": 6.8, "Molière": 15.4}, "nuclear_stopping": {"Nb on Re": {"energy_in_the_laboratory_eV": 150, "eV_Å²": {"r²SCAN": 310.0, "ZBL": 391.0}}, "Re on Nb": {"energy_in_the_laboratory_eV": 300, "eV_Å²": {"r²SCAN": 621.0, "ZBL": 783.0}}}}, {"energy_eV": 300, "area_Å²": {"r²SCAN": 3.2, "LDA": 3.18, "PBE0": 3.2, "ωB97M-V": 3.2, "MP2": 3.2, "CCSD(T)": 3.2, "ZBL": 3.7, "Kr–C": 3.27, "Molière": 3.66}, "formulas'_errors_in_%_of_r²SCAN's_area": {"ZBL": 15.6, "Kr–C": 2.1, "Molière": 14.2}, "nuclear_stopping": {"Nb on Re": {"energy_in_the_laboratory_eV": 450, "eV_Å²": {"r²SCAN": 640.0, "ZBL": 740.0}}, "Re on Nb": {"energy_in_the_laboratory_eV": 901, "eV_Å²": {"r²SCAN": 1280.0, "ZBL": 1480.0}}}}, {"energy_eV": 1000, "area_Å²": {"r²SCAN": 1.91, "LDA": 1.91, "PBE0": 1.91, "ωB97M-V": 1.91, "MP2": 1.91, "CCSD(T)": 1.91, "ZBL": 2.11, "Kr–C": 1.9, "Molière": 2.21}, "formulas'_errors_in_%_of_r²SCAN's_area": {"ZBL": 10.2, "Kr–C": -0.7, "Molière": 15.6}, "nuclear_stopping": {"Nb on Re": {"energy_in_the_laboratory_eV": 1499, "eV_Å²": {"r²SCAN": 1270.0, "ZBL": 1400.0}}, "Re on Nb": {"energy_in_the_laboratory_eV": 3004, "eV_Å²": {"r²SCAN": 2550.0, "ZBL": 2810.0}}}}, {"energy_eV": 3000, "area_Å²": {"r²SCAN": 1.07, "LDA": 1.07, "PBE0": 1.07, "ωB97M-V": 1.07, "MP2": 1.07, "CCSD(T)": 1.07, "ZBL": 1.17, "Kr–C": 1.06, "Molière": 1.26}, "formulas'_errors_in_%_of_r²SCAN's_area": {"ZBL": 9.2, "Kr–C": -0.6, "Molière": 18.0}, "nuclear_stopping": {"Nb on Re": {"energy_in_the_laboratory_eV": 4497, "eV_Å²": {"r²SCAN": 2140.0, "ZBL": 2330.0}}, "Re on Nb": {"energy_in_the_laboratory_eV": 9013, "eV_Å²": {"r²SCAN": 4280.0, "ZBL": 4670.0}}}}]}, "electronic_states": {"about": "In r²SCAN. The screening is the energy as a share of the bare nuclei's repulsion. The spin is the excess of electrons with one spin over those with the other, or 2S. Where S² is well over S(S + 1), the determinant mixes several spin states, and its spin needn't be the true ground state's. Other methods' spins are given where their lowest configuration's differs. A dipole is positive if the second atom's end is. The next configuration's energy is over the lowest's, and is given only where one that was run lies within 1 eV. It has to differ in its numbers of σ, π, δ or φ electrons, or of doubly filled orbitals.", "values": [{"distance_Å": 0.35, "screening": 0.0815, "electrons": "40 σ, 48 π, 24 δ, 4 φ", "spin": 0, "S²": 0.0, "highest_filled_level_eV": -5.31, "dipole_D": -0.72, "starts_tried": 18}, {"distance_Å": 0.4, "screening": 0.0639, "electrons": "41 σ, 48 π, 23 δ, 4 φ", "spin": 2, "S²": 2.01, "highest_filled_level_eV": -1.98, "dipole_D": -3.84, "spin_in_other_methods": {"Hartree–Fock": 4}, "next_configuration_eV": 0.26, "starts_tried": 23}, {"distance_Å": 0.45, "screening": 0.0503, "electrons": "43 σ, 48 π, 21 δ, 4 φ", "spin": 2, "S²": 2.01, "highest_filled_level_eV": -2.64, "dipole_D": 0.46, "next_configuration_eV": 0.08, "starts_tried": 20}, {"distance_Å": 0.5, "screening": 0.0394, "electrons": "42 σ, 50 π, 20 δ, 4 φ", "spin": 2, "S²": 2.01, "highest_filled_level_eV": -2.8, "dipole_D": -1.14, "next_configuration_eV": 0.42, "starts_tried": 19}, {"distance_Å": 0.6, "screening": 0.0251, "electrons": "42 σ, 50 π, 20 δ, 4 φ", "spin": 2, "S²": 2.01, "highest_filled_level_eV": -2.68, "dipole_D": -0.28, "next_configuration_eV": 0.01, "starts_tried": 19}, {"distance_Å": 0.7, "screening": 0.0167, "electrons": "43 σ, 49 π, 20 δ, 4 φ", "spin": 2, "S²": 2.0, "highest_filled_level_eV": -2.59, "dipole_D": -5.16, "next_configuration_eV": 0.21, "starts_tried": 17}, {"distance_Å": 0.8, "screening": 0.0112, "electrons": "44 σ, 48 π, 20 δ, 4 φ", "spin": 0, "S²": 0.72, "highest_filled_level_eV": -3.07, "dipole_D": -0.23, "next_configuration_eV": 0.16, "starts_tried": 11}, {"distance_Å": 0.9, "screening": 0.00747, "electrons": "44 σ, 48 π, 20 δ, 4 φ", "spin": 0, "S²": 0.35, "highest_filled_level_eV": -3.35, "dipole_D": -1.23, "next_configuration_eV": 0.5, "starts_tried": 8}, {"distance_Å": 1.0, "screening": 0.00492, "electrons": "44 σ, 48 π, 20 δ, 4 φ", "spin": 0, "S²": 0.22, "highest_filled_level_eV": -3.44, "dipole_D": -1.6, "next_configuration_eV": 0.62, "starts_tried": 8}, {"distance_Å": 1.1, "screening": 0.00321, "electrons": "44 σ, 48 π, 20 δ, 4 φ", "spin": 0, "S²": 0.25, "highest_filled_level_eV": -3.46, "dipole_D": -1.71, "next_configuration_eV": 0.62, "starts_tried": 8}, {"distance_Å": 1.2, "screening": 0.00205, "electrons": "44 σ, 48 π, 20 δ, 4 φ", "spin": 0, "S²": 0.28, "highest_filled_level_eV": -3.49, "dipole_D": -1.75, "next_configuration_eV": 0.59, "starts_tried": 13}, {"distance_Å": 1.3, "screening": 0.00126, "electrons": "44 σ, 48 π, 20 δ, 4 φ", "spin": 0, "S²": 0.29, "highest_filled_level_eV": -3.56, "dipole_D": -1.84, "next_configuration_eV": 0.59, "starts_tried": 21}, {"distance_Å": 1.4, "screening": 0.000715, "electrons": "44 σ, 48 π, 20 δ, 4 φ", "spin": 0, "S²": 0.24, "highest_filled_level_eV": -3.69, "dipole_D": -2.1, "next_configuration_eV": 0.65, "starts_tried": 21}, {"distance_Å": 1.5, "screening": 0.000348, "electrons": "44 σ, 48 π, 20 δ, 4 φ", "spin": 0, "S²": 0.14, "highest_filled_level_eV": -3.87, "dipole_D": -2.48, "next_configuration_eV": 0.78, "starts_tried": 21}, {"distance_Å": 1.6, "screening": 0.000109, "electrons": "44 σ, 48 π, 20 δ, 4 φ", "spin": 0, "S²": 0.0, "highest_filled_level_eV": -4.1, "dipole_D": -2.88, "next_configuration_eV": 0.98, "starts_tried": 25}, {"distance_Å": 1.8, "screening": -0.000128, "electrons": "44 σ, 48 π, 20 δ, 4 φ", "spin": 0, "S²": 0.0, "highest_filled_level_eV": -4.65, "dipole_D": -2.96, "starts_tried": 25}, {"distance_Å": 2.0, "screening": -0.000195, "electrons": "44 σ, 48 π, 20 δ, 4 φ", "spin": 0, "S²": 1.18, "highest_filled_level_eV": -3.97, "dipole_D": -2.56, "spin_in_other_methods": {"MP2": 2}, "next_configuration_eV": 0.99, "starts_tried": 28}]}, "convergence_with_the_basis": [{"distance_Å": 0.5, "r²SCAN_eV": {"double_zeta": 3511.3, "triple_zeta": 3489.9, "quadruple_zeta": 3483.0}, "triple_over_quadruple_in_%": 0.2}, {"distance_Å": 0.9, "r²SCAN_eV": {"double_zeta": 370.9, "triple_zeta": 367.5, "quadruple_zeta": 364.6}, "triple_over_quadruple_in_%": 0.8}, {"distance_Å": 1.4, "r²SCAN_eV": {"double_zeta": 23.08, "triple_zeta": 22.6, "quadruple_zeta": 22.18}, "triple_over_quadruple_in_%": 1.9}, {"distance_Å": 1.6, "r²SCAN_eV": {"double_zeta": 3.302, "triple_zeta": 3.016, "quadruple_zeta": 2.873}, "triple_over_quadruple_in_%": 5.0}], "against_VASP": {"about": "How close VASP's PAW files can come. These are other runs than those above: r²SCAN without spin and with Fermi smearing of 0.3 eV, for the pair and its atoms, so that both codes treat spin and occupations alike. The values are free energies. VASP had its PBE-made files, a cubic box of 11 Å and the stated cutoff. Its error is against PySCF with all electrons, and includes those of its frozen cores, its overlapping spheres, its cutoff and its box, and that of PySCF's basis. The box's reached 3.5% in tests with Cs, at 3 eV. VASP's error is given as a percentage only where the all-electron repulsion is over 3 eV. A null is a run that didn't converge or finish, as VASP's may not where its spheres overlap far.", "values": [{"distance_Å": 1.1, "all_electrons_eV": 124.3, "VASP_eV": {"Nb_pv and Re at 400 eV": 82.87, "Nb_sv and Re_pv at 400 eV": 126.8, "Nb_sv_GW and Re_sv_GW at 900 eV": 128.9}, "error_in_%": {"Nb_pv and Re at 400 eV": -33.3, "Nb_sv and Re_pv at 400 eV": 2.0, "Nb_sv_GW and Re_sv_GW at 900 eV": 3.7}}, {"distance_Å": 1.2, "all_electrons_eV": 70.75, "VASP_eV": {"Nb_pv and Re at 400 eV": 49.78, "Nb_sv and Re_pv at 400 eV": 76.38, "Nb_sv_GW and Re_sv_GW at 900 eV": 74.58}, "error_in_%": {"Nb_pv and Re at 400 eV": -29.7, "Nb_sv and Re_pv at 400 eV": 7.9, "Nb_sv_GW and Re_sv_GW at 900 eV": 5.4}}, {"distance_Å": 1.3, "all_electrons_eV": 37.85, "VASP_eV": {"Nb_pv and Re at 400 eV": 27.23, "Nb_sv and Re_pv at 400 eV": 42.91, "Nb_sv_GW and Re_sv_GW at 900 eV": 40.08}, "error_in_%": {"Nb_pv and Re at 400 eV": -28.1, "Nb_sv and Re_pv at 400 eV": 13.4, "Nb_sv_GW and Re_sv_GW at 900 eV": 5.9}}, {"distance_Å": 1.4, "all_electrons_eV": 17.6, "VASP_eV": {"Nb_pv and Re at 400 eV": 12.53, "Nb_sv and Re_pv at 400 eV": 20.88, "Nb_sv_GW and Re_sv_GW at 900 eV": 18.64}, "error_in_%": {"Nb_pv and Re at 400 eV": -28.8, "Nb_sv and Re_pv at 400 eV": 18.7, "Nb_sv_GW and Re_sv_GW at 900 eV": 5.9}}, {"distance_Å": 1.5, "all_electrons_eV": 5.304, "VASP_eV": {"Nb_pv and Re at 400 eV": 3.196, "Nb_sv and Re_pv at 400 eV": 7.15, "Nb_sv_GW and Re_sv_GW at 900 eV": 5.728}, "error_in_%": {"Nb_pv and Re at 400 eV": -39.7, "Nb_sv and Re_pv at 400 eV": 34.8, "Nb_sv_GW and Re_sv_GW at 900 eV": 8.0}}, {"distance_Å": 1.6, "all_electrons_eV": -1.949, "VASP_eV": {"Nb_pv and Re at 400 eV": -2.574, "Nb_sv and Re_pv at 400 eV": -0.91, "Nb_sv_GW and Re_sv_GW at 900 eV": -1.78}}, {"distance_Å": 1.8, "all_electrons_eV": -8.115, "VASP_eV": {"Nb_pv and Re at 400 eV": -7.901, "Nb_sv and Re_pv at 400 eV": -7.724, "Nb_sv_GW and Re_sv_GW at 900 eV": -8.082}}, {"distance_Å": 2.0, "all_electrons_eV": -9.151, "VASP_eV": {"Nb_pv and Re at 400 eV": -8.977, "Nb_sv and Re_pv at 400 eV": -8.994, "Nb_sv_GW and Re_sv_GW at 900 eV": -9.144}}, {"distance_Å": 2.2, "all_electrons_eV": -8.331, "VASP_eV": {"Nb_pv and Re at 400 eV": -8.243, "Nb_sv and Re_pv at 400 eV": -8.28, "Nb_sv_GW and Re_sv_GW at 900 eV": -8.325}}, {"distance_Å": 2.4, "all_electrons_eV": -6.954, "VASP_eV": {"Nb_pv and Re at 400 eV": -6.907, "Nb_sv and Re_pv at 400 eV": -6.934, "Nb_sv_GW and Re_sv_GW at 900 eV": -6.944}}]}, "notes_on_the_results": {"doubts": ["At 0.9, 1, 1.1, 1.2, 1.3, 1.4, 1.5, 2 Å a coupled-cluster amplitude is over 0.25, so one determinant describes the pair poorly, and MP2 and CCSD(T) are less sure there.", "At 1.4, 1.5, 1.6, 1.8, 2 Å MP2 is over 1.5 eV and over 10% from CCSD(T), so its second order isn't enough there."]}, "run_times": ["a free atom's levels in PySCF, in r²SCAN and then Hartree–Fock, to choose its frozen core, 2 runs (1 atoms): 13 to 19 s each on 16 vCPUs (AMD EPYC).", "all-electron runs of a free atom in PySCF: a search of its configurations in r²SCAN, and then LDA, PBE0, ωB97M-V, Hartree–Fock, MP2 and CCSD(T), 2 runs (1 atoms): 132 to 170 s each on 16 vCPUs (AMD EPYC).", "all-electron runs of the pair at each distance in PySCF: a search of its configurations in r²SCAN, and then LDA, PBE0, ωB97M-V, Hartree–Fock, MP2 and CCSD(T) (2 atoms): 13,413 s on 32 vCPUs (AMD EPYC).", "a search of the pair's configurations, in all-electron Hartree–Fock in PySCF (2 atoms): 3,014 s on 32 vCPUs (AMD EPYC).", "all-electron runs of a free atom in PySCF, from each high-spin filling of its s and d orbitals: r²SCAN, LDA, PBE0, ωB97M-V, Hartree–Fock, MP2 and CCSD(T), 2 runs (1 atoms): 182 to 314 s each on 16 vCPUs (AMD EPYC, Intel Xeon).", "all-electron r²SCAN single points without spin in PySCF, of the pair and its atoms (2 atoms): 617 s on 16 vCPUs (AMD EPYC)."]}